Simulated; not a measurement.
{"formula": "RbNd2CuS4", "space_group": "Cmcm", "property": "electric field gradients and quadrupole couplings", "method": {"name": "r²SCAN", "program": "our DFT code", "known_error": "In our tests on 74 crystals, 83 quadrupole couplings of various elements lay typically 10% from the measured ones, and within 25% four times in five, though small ones can be far off."}, "notes": ["The gradients are for atoms at rest. Vzz is the tensor's principal value of largest size. A coupling is the size of eQVzz/h, for the isotope's tabulated quadrupole moment Q (Stone, IAEA, INDC(NDS)-0833, 2021). A site's number counts its element's sites in the structure's order.", "Any hyperfine field from the 4f moments of Nd is left out.", "The remaining notes are on the crystal's structure and ground state.", "Nd is calculated as trivalent, with its 4f electrons held in the core, so their moment and levels are left out. Its PAW file is pslibrary's, regenerated with an added f projector that was set by agreement with VASP.", "r²SCAN puts Cu's and Ag's filled d levels too high, so such a compound's gap is typically 0.6 to 1.1 eV too narrow, and can close."], "caution": "Some of these results are doubtful; see the notes after them.", "structure": {"cell": {"a": 4.088, "b": 14.112, "c": 14.05}, "sites": [["Rb", "4c", 0, 0.1054, 0.25], ["Nd", "8f", 0, 0.3653, 0.0612], ["Cu", "4c", 0, 0.8347, 0.25], ["S", "4a", 0, 0, 0], ["S", "4c", 0, 0.4234, 0.25], ["S", "8f", 0, 0.2606, 0.6135]], "relaxed_in": "r²SCAN", "starting_structure": "a measured one from the Crystallography Open Database"}, "values": {"sites": {"Rb": {"Vzz_1e21_V_per_m2": -1.87, "asymmetry": 0.2, "isotope": "87Rb", "quadrupole_coupling_size_MHz": 6.05, "highest_NQR_line_MHz": 3.04}, "Nd": {"Vzz_1e21_V_per_m2": null}, "Cu": {"Vzz_1e21_V_per_m2": -2.28, "asymmetry": 0.61, "Vzz_axis": "along a", "isotope": "63Cu", "quadrupole_coupling_size_MHz": 12.1, "highest_NQR_line_MHz": 6.43}, "S1": {"Vzz_1e21_V_per_m2": -1.47, "asymmetry": 0.98, "isotope": "33S", "quadrupole_coupling_size_MHz": 2.47, "highest_NQR_line_MHz": 1.42}, "S2": {"Vzz_1e21_V_per_m2": 5.84, "asymmetry": 0.41, "isotope": "33S", "quadrupole_coupling_size_MHz": 9.8, "highest_NQR_line_MHz": 5.04}, "S3": {"Vzz_1e21_V_per_m2": 3.6, "asymmetry": 0.38, "isotope": "33S", "quadrupole_coupling_size_MHz": 6.04, "highest_NQR_line_MHz": 3.09}}}, "ground_state": {"method": "r²SCAN", "program": "our DFT code", "energy_above_hull_meV_per_atom": 0, "magnetic_order_without_4f_moments": "none"}, "notes_on_the_results": {"notes": ["In 10²¹ V/m², Vzz comes out as +1.45 (asymmetry 0.42) at Nd. That isn't given as a value, since the 4f electrons are frozen as a round shell, which leaves out their own gradient.", "By Löwdin's projections, Cu's d orbitals hold 9.78 electrons, and dxy + dx²−y² − (dxz + dyz)/2 − dz² is −0.03, with z along the axis of Vzz. These counts move charge from anions to cations, so they compare only between sites with like neighbours, and to about 0.03 electron. A positive imbalance makes Vzz more positive, but uneven p orbitals, which aren't counted, often outweigh it.", "Where the asymmetry is near 1, Vzz's sign and axis say little."]}, "run_times": {"this_property": ["Our DFT code, r²SCAN single point with electric field gradients (16 atoms, 96 k-points): 26 s on 4 vCPUs (AMD EPYC).", "Our DFT code, r²SCAN single point (16 atoms, 96 k-points): 33 s on 4 vCPUs (AMD EPYC).", "Together these used 3.9 vCPU-minutes."]}}